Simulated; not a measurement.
{"formula": "SrMgRh", "space_group": "P4/nmm", "property": "optical response and colour of a metal", "method": {"name": "r²SCAN", "program": "dft", "known_error": "In our tests on 21 metals, its reflectance near 633 nm missed the measured one by 4 percentage points in the median, but by 19 to 28 in copper, TiN and AuAl₂, and in an earlier test by 38 in VN."}, "notes": ["The spectrum is that of independent particles, without local fields or spin–orbit coupling. The free electrons' damping isn't calculated, but taken as 0.1 eV. The transitions between bands are smeared by 0.1 eV, and their lifetimes, which would smooth peaks and dips, are left out.", "A reflectance is a flat surface's at normal incidence, and the colour is that of its mirror reflection in daylight. They and ε are means over polarisations. The film is free-standing and has that mean ε, and the sunlight is AM1.5G. The sphere is far smaller than the wavelength, and a value for a range is a mean over photon energy.", "The lowest plasmon is taken as the first energy at which ε₁ rises through zero with an ε₂ under 2, or under 5 if that zero is sharp. The strongest peak of energy loss can lie far higher."], "structure": {"origin_choice": 2, "cell": {"a": 4.268, "c": 7.885}, "sites": [["Sr", "2c", 0.25, 0.25, 0.3409], ["Mg", "2a", 0.75, 0.25, 0], ["Rh", "2c", 0.25, 0.25, 0.789]], "relaxed_in": "r²SCAN", "starting_structure": "a calculated one from the Alexandria database"}, "values": {"unscreened_plasma_energy_of_free_electrons_eV": 3.79, "least_unscreened_plasma_energy_over_polarisations_eV": 2.86, "polarisation_of_plasmon_and_onset": "across c", "lowest_plasmon_eV": 6.44, "interband_onset_eV": null, "reflectance_percent": {"450 nm": 51, "550 nm": 57, "633 nm": 55, "650 nm": 55}, "permittivity_at_633_nm": {"ε1": -3.3, "ε2": 16}, "interband_ε2": {"0.5 eV": 27, "0.75 eV": 38, "1 eV": 34, "1.25 eV": 24, "1.5 eV": 20, "2 eV": 16, "3 eV": 9.0, "5 eV": 2.4}, "plasmonic_quality_−ε1/ε2_at_633_nm": 0.21, "colour_CIELAB": {"L*": 79, "a*": -3, "b*": 4, "C*": 5}, "sunlight_absorbed_by_an_opaque_piece_percent": 41, "daylight_through_a_10_nm_film_percent": 30, "width_of_hyperbolic_range_eV": 0.0, "absorption_of_a_small_sphere_in_water_um2_per_um3": {"400 to 700 nm": 23, "700 to 1350 nm": 6.4}, "mean_interband_ε2_from_800_to_2500_nm": 30}, "ground_state": {"method": "r²SCAN", "program": "dft", "energy_above_hull_meV_per_atom": 30, "magnetic_order": "none"}, "notes_on_the_results": {"notes": ["The free electrons' plasma energy is 3.79 eV (4.2 across c and 2.9 along c). The plasmon is given for light polarised across c, where the crystal conducts best. That polarisation's ε₁ first rises through zero at 0.69 eV, but with an ε₂ of 37 that is too damped to count as a plasmon. The lowest zero that is sharp, or has little loss, is the plasmon at 6.44 eV. By axis, the lowest plasmons are: 6.44 eV (a zero at 0.69 eV is too damped) across c and 6.52 eV (a zero at 0.44 eV is too damped) along c.", "Up to 8 eV, the mean ε₂ of the transitions between bands has local peaks of 46 at 0.8 eV and 2.2 at 7.5 eV. For light polarised across c, the ε₂ of the transitions between bands is already over 1 at 0.3 eV, the lowest energy that is looked at, so no onset is given. A clear window, in which it stays under 1 just above the plasmon, is looked for only where the plasmon lies under 5 eV.", "Between 0.5 and 5 eV, a small sphere of it in water absorbs with its most prominent peak at 4.82 eV, where its cross-section for each volume is 170 μm² per μm³ and ε is −2.6 + 2.5i for the polarisation that absorbs most. The sphere's plasmon needs ε₁ near −3.5 and a small ε₂.", "From 0.83 eV to 1.22 eV, ε₁ is negative for one polarisation and positive for another, and that is the widest of several such stretches. But to count as hyperbolic it has to be larger in size than ε₂ in both, and no such range is 0.05 eV wide. Within that stretch it comes nearest at 0.88 eV, where ε is −8.2 + 53i across c and 4.9 + 39i along c."]}, "run_times": {"this_property": ["r²SCAN single point with independent-particle optics (6 atoms, 392 k-points, 196-point k-mesh for the optics, 99 bands, k·p interpolation between the k-points): 51 s on 4 vCPUs (AMD EPYC)."]}}